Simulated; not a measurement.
{"formula": "V6SnSb", "space_group": "Pm-3", "property": "orbital make-up of the electronic states", "method": {"name": "r²SCAN, with Löwdin's projections of the states", "program": "our DFT code", "known_error": "In our tests on 61 crystals, our DFT code and VASP agreed within 0.05 eV on a centre and 1 point on a share nine times in ten, but another choice of orbitals often changes a share by 10 to 60% of itself, and typically moves a centre by 0.1 eV, or by 0.3 for an early metal's d and 0.7 for a metal's p."}, "notes": ["Our DFT code projects the states on free atoms' orbitals, made orthogonal by Löwdin's method, and our own script averages over energy, so counts and shares are approximate.", "A shell's centre is the mean energy of the middle 80% of its filled states, over all its element's atoms, and its marks are the means around their 10% and 90% points. Its count includes its share of the bonds, so a formally empty shell has one too.", "Energies are from the Fermi level, and states are counted down to −17 eV. A shell may have gaps between its marks, so its centre is a mean and needn't be a level. Weight in a distant band can pull a mark far out, and the centre too.", "Densities of states are of both spins, and are converged to about 5%, except beside narrow peaks and in dips. Those at the Fermi level are averaged over about 0.1 eV, so beside a steep edge they take in its tail.", "The rest of the states lies in shells that aren't named, such as most elements' outer s, or in no orbital, as between the atoms. Most metals' empty p shells aren't projected on, so their neighbours' counts and shares take in part of that weight.", "These states are calculated without spin–orbit coupling, which would split Sb 5p and Sn 5p."], "structure": {"cell": {"a": 4.92}, "sites": [["V", "6f", 0.2534, 0, 0.5], ["Sn", "1a", 0, 0, 0], ["Sb", "1b", 0.5, 0.5, 0.5]], "relaxed_in": "r²SCAN", "starting_structure": "a calculated one from the Open Quantum Materials Database"}, "values": {"filled_shells": {"V 3d": {"electrons_per_atom": 4.1, "centre_eV": -1.32, "lower_mark_eV": -3.7, "upper_mark_eV": -0.2}, "Sn 5s": {"electrons_per_atom": 1.3, "centre_eV": -8.54, "lower_mark_eV": -8.9, "upper_mark_eV": -5.9}, "Sn 5p": {"electrons_per_atom": 3.2, "centre_eV": -3.29, "lower_mark_eV": -5.3, "upper_mark_eV": -1.3}, "Sb 5s": {"electrons_per_atom": 1.4, "centre_eV": -10.81, "lower_mark_eV": -11.3, "upper_mark_eV": -8.0}, "Sb 5p": {"electrons_per_atom": 3.7, "centre_eV": -4.35, "lower_mark_eV": -5.6, "upper_mark_eV": -2.1}}, "states_at_the_fermi_level_per_eV_per_atom": 0.87, "mean_states_per_eV_per_atom_in_ranges_from_the_fermi_level": {"−1.5 to 0 eV": 1.35, "−0.3 to 0 eV": 1.66, "0 to 0.3 eV": 0.47, "0 to 1.5 eV": 0.67}, "shares_at_the_fermi_level_percent": {"V 3d": 93, "Sn 5p": 1, "Sb 5p": 1, "the rest": 5}, "states_at_the_fermi_level_per_eV_per_atom_of_its_element": {"V 3d": 1.07, "Sn 5s": 0.004, "Sn 5p": 0.082, "Sb 5s": 0.004, "Sb 5p": 0.045}}, "ground_state": {"method": "r²SCAN", "program": "our DFT code", "energy_above_hull_meV_per_atom": 16, "magnetic_order": "none"}, "notes_on_the_results": {"notes": ["Within 1.5 eV of the Fermi level the density of states, per eV and atom and averaged over about 0.1 eV, is highest (1.88) at −0.20 eV. It stays above half of that from −0.72 to −0.03 eV. Within 1.5 eV of the Fermi level it is lowest (0.31) at +0.30 eV."]}, "run_times": {"this_property": ["Our DFT code, r²SCAN single point with density of states (8 atoms, 7×7×7 k-mesh, 14×14×14 k-mesh for the density of states): 28 s on 4 vCPUs (AMD EPYC)."]}}